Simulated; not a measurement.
{"material": "amorphous Ge₄₄Si₂₃Se₃₃", "nominal_atomic_percent": {"Ge": 44.0, "Se": 33.0, "Si": 23.0}, "how_its_cells_were_made": "A learned potential (a NEP) cooled 6 melts of about 100 atoms (starting temperature 1200 K) at 0.7 K/ps, under 0.3 GPa, and another, PET-MAD, annealed them. VASP, in r²SCAN+rVV10 without spin, then relaxed each glass's atoms and volume at 0 K. The melts were cooled under a load, which was chosen to bring six trial glasses near their measured densities. So fast a quench leaves more disorder than a real glass has, and the composition may really crystallise or unmix.", "cell": "Number 5 of 6. One cell's values scatter about the glass's.", "atoms_in_the_cell": {"Ge": 44, "Se": 33, "Si": 23}, "structure": {"method": "A learned potential's quench, last relaxed in r²SCAN+rVV10 by our DFT code.", "cubic_cell_side_angstrom": 13.497, "positions_angstrom": {"Ge": [[9.04, 8.62, 4.21], [4.56, 4.18, 11.76], [0.74, 3.88, 12.69], [3.32, 1.45, 13.49], [12.08, 4.83, 5.6], [2.79, 6.95, 8.35], [7.02, 7.23, 4.52], [6.36, 1.37, 4.54], [3.33, 9.27, 11.69], [8.06, 10.91, 4.31], [2.29, 7.22, 10.75], [10.11, 0.52, 7.44], [3.33, 4.48, 8.22], [6.4, 5.29, 3.16], [11.35, 1.72, 12.57], [12.92, 9.26, 12.8], [10.84, 10.51, 12.19], [0.61, 7.91, 7.41], [6.51, 3.27, 13.25], [5.62, 0.04, 2.52], [10.04, 11.05, 0.95], [8.62, 0.92, 5.4], [11.26, 12.9, 2.12], [9.57, 12.83, 9.54], [4.07, 6.0, 2.4], [2.89, 7.3, 0.6], [3.2, 13.42, 2.02], [11.19, 12.87, 11.48], [5.46, 3.63, 4.79], [10.03, 8.83, 1.95], [12.23, 7.91, 1.29], [4.88, 9.88, 2.04], [1.76, 9.77, 0.01], [9.61, 8.85, 10.52], [6.43, 11.4, 6.16], [9.76, 12.66, 4.13], [10.11, 2.6, 4.56], [11.46, 5.79, 0.36], [1.58, 10.19, 3.65], [4.86, 8.19, 7.73], [12.55, 7.33, 5.45], [7.93, 4.32, 1.51], [13.44, 8.4, 3.4], [3.82, 2.59, 9.89]], "Se": [[10.95, 4.9, 10.26], [13.14, 5.25, 7.96], [8.3, 2.68, 11.71], [2.95, 13.11, 11.86], [6.83, 3.37, 8.54], [3.05, 3.87, 1.94], [5.88, 0.95, 0.22], [7.19, 13.11, 9.74], [1.23, 2.64, 10.53], [5.0, 8.46, 13.44], [7.25, 9.19, 11.19], [10.62, 8.69, 5.99], [8.4, 7.98, 0.39], [4.21, 10.85, 10.17], [11.89, 4.08, 1.98], [5.64, 6.15, 10.81], [9.64, 4.65, 5.65], [8.31, 6.79, 8.15], [12.74, 10.74, 3.56], [9.47, 10.58, 8.51], [9.69, 1.08, 0.96], [11.64, 2.14, 8.36], [1.69, 0.34, 7.76], [5.13, 0.08, 6.3], [13.43, 0.6, 0.03], [11.55, 12.76, 5.9], [3.44, 6.95, 4.54], [13.19, 12.6, 10.14], [0.14, 1.13, 3.33], [7.78, 11.53, 0.26], [1.46, 4.46, 4.86], [12.49, 8.46, 9.17], [1.05, 10.36, 7.45]], "Si": [[8.97, 4.86, 11.35], [6.43, 6.65, 6.8], [3.19, 3.17, 4.11], [1.27, 3.93, 7.1], [5.46, 4.49, 7.03], [13.41, 7.61, 11.08], [7.23, 11.23, 8.44], [5.05, 8.55, 4.08], [2.77, 11.02, 1.81], [7.42, 5.33, 9.67], [2.77, 13.16, 5.86], [0.91, 0.48, 11.49], [12.6, 5.48, 11.77], [9.88, 3.01, 2.22], [6.76, 11.4, 2.29], [9.07, 5.84, 0.04], [5.95, 9.54, 9.39], [2.49, 10.79, 5.79], [2.33, 0.97, 3.99], [0.06, 1.92, 7.08], [2.61, 5.5, 12.43], [4.61, 9.84, 5.98], [12.31, 1.51, 5.15]]}}, "density": {"method": "The volume that VASP's r²SCAN+rVV10 gave after the learned potential's quench.", "known_error": "It was about 4% under the measured density in 32 chalcogenide glasses and films.", "g_per_cm3": 4.35}, "thermal_conductivity": {"method": "Calculated by the harmonic theory of Allen and Feldman, in r²SCAN+rVV10 without spin, by our plane-wave PAW DFT code. That relaxed the cell's atoms again at its volume, to 0.003 eV/Å, and found its force constants by perturbation theory, at 300 eV and Γ. They were interpolated to 4×4×4 wavevectors, with the long-ranged forces of the Born charges. A mode's diffusivity sums its couplings to the others by the heat flux, and we gave that sum's delta function a Gaussian's standard deviation of 0.56 meV, which is four spacings of the lower half of the modes. The modes have Bose–Einstein statistics, and the structure is frozen at every temperature. Anharmonicity, the long free paths of sound waves, any electrons' heat and a film's interfaces are left out.", "known_error": "It usually reads low, and it failed its check on changes. For about 35 chalcogenide glasses and films at room temperature, it gave a median of about 0.75 of the measured value, and 0.6 to 1.15 for eight in ten. Most bulk selenides read about 0.7, as did Ge₂Sb₂Te₅, the best-measured film, while one laboratory's films and two Te-rich glasses mostly read high. It followed the changes among bulk Ge–Ga–Se glasses, but among like tellurides it did worse than assuming none. Other temperatures are unchecked, and many such glasses soften or crystallise below 600 K.", "at_300_k_w_per_m_k": 0.255, "along_x_y_and_z_at_300_k_w_per_m_k": [0.268, 0.234, 0.263], "by_temperature_w_per_m_k": {"100 K": 0.216, "150 K": 0.238, "200 K": 0.247, "250 K": 0.252, "300 K": 0.255, "400 K": 0.258, "500 K": 0.259, "600 K": 0.26}}, "dielectric_response": {"method": "Perturbation theory in r²SCAN+rVV10 by our DFT code, on one shifted k-point, with the ions' part from the harmonic modes at Γ. One soft mode can dominate that part in a cell.", "known_error": "These weren't checked against measurements, and defect levels in a quenched cell's gap can inflate them. In 99 chalcogenide cells the electronic constant was a median 6% above that of a method in VASP, and the static one 9%. In this cell, the program warned that the k-points may be too few for this response.", "electronic_dielectric_constant": 13.0, "static_dielectric_constant": 16.5, "mean_born_charges_e": {"Ge": 0.79, "Se": -1.81, "Si": 1.09}}, "run_times": ["r²SCAN+rVV10 relaxation, perturbation theory with a field and Allen–Feldman sums in our DFT code (100 atoms): 451 s on 16 vCPUs (AMD EPYC)."]}